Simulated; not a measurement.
{"formula": "Sc2TeS2", "space_group": "Immm", "property": "doping limits", "method": {"name": "r²SCAN+rVV10 supercells of the charged native defects, at one k-point, corrected for their size, and set against HSE06's band edges", "program": "VASP 6.6.1, with our DFT code for the band edges and the permittivity, and pydefect 0.10.1 for the correction", "known_error": "Where two crystals' limits differed by 0.75 eV or more, the one with the lower value had reached the higher measured carrier density in 26 of 26 p-type pairs, mostly against three oxides, and 36 of 47 n-type ones, and in wide gaps the limits can be too hopeful by 0.7 eV or more."}, "notes": ["The limits are from vacancies of Sc, Te and S; interstitial Sc, Te and S; the antisites S on Sc, Te on Sc, Sc on S and Sc on Te. Net charges are in brackets, with any spin. With its electrons paired, each is taken at its usual charges, or, if it has none, at growing charges of both signs, up to one that is too great for it, and beyond 4 only as far as its ions' full charges lead. Unpaired electrons are tried where one of those states has a level for them. A listed state needn't be the defect's stable one anywhere in the gap, and at a high charge may include carriers that the host traps beside it. The supercell has 50 atoms, and its images lie 10.9 Å apart. There, at one mean-value k-point, away from Γ, VASP relaxed 70 defect structures with PBEsol, and then, with r²SCAN+rVV10, each defect's best at each charge that it held. A relaxation stops, often at its first step in the second functional, once it is predicted to gain under 4 meV more in the first or 8 meV in the second, and that gain is counted. One that runs out of steps may have up to 50 meV left. The size correction (after Kumagai and Oba) uses a static permittivity of 17 to 24 by axis.", "A limit is the Fermi level at which the first of these native defects costs nothing, and says nothing of whether a dopant dissolves or is shallow.", "The remaining notes are on the crystal's structure and ground state.", "Without spin–orbit coupling, a narrow gap in r²SCAN+rVV10 of a compound of Sb, Te, Hg or Tl can be too wide as well as too narrow."], "caution": "Some of these results are doubtful; see the notes after them.", "structure": {"cell": {"a": 3.9, "b": 5.079, "c": 12.531}, "sites": [["Sc", "4i", 0, 0, 0.1707], ["Te", "2b", 0, 0.5, 0.5], ["S", "4j", 0.5, 0, 0.3044]], "relaxed_in": "r²SCAN+rVV10", "starting_structure": "a calculated one, made by putting other elements into a structure from the Materials Project or the Crystallography Open Database and relaxing it with the learned potential PET-OMat"}, "values": {"host_band_gap_eV": 1.53, "p_type_limit_above_valence_band_eV": 0.43, "n_type_limit_below_conduction_band_eV": -0.24, "growth_for_these_limits": "the best for each doping"}, "ground_state": {"method": "r²SCAN+rVV10", "program": "our DFT code", "energy_above_hull_meV_per_atom": 25, "magnetic_order": "none"}, "notes_on_the_results": {"notes": ["Aligned by the mean electrostatic potential, HSE06's valence-band top lies 0.19 eV below r²SCAN+rVV10's, and its conduction-band bottom 0.28 eV above r²SCAN+rVV10's, whose gap is 1.05 eV with the supercell's settings. These values leave out spin–orbit coupling, which narrows the ground state's gap by 0.08 eV. The chemical potentials are bounded by the crystal's competing phases, calculated in our DFT code with r²SCAN+rVV10 at 0 K. Any lower form of its own formula is ignored. These energies put the crystal 25 meV per atom above its competing phases of other formulas, which is within the functional's error, so it is taken as level with them, which narrows the chemical potentials' range or fixes them.", "p-type limit: 0.43 eV, counted from the valence-band top into the gap. With the Fermi level there, interstitial Sc (3+) costs nothing. This is with chemical potentials, counted from the elements at 0 K, of −3.60 eV for Sc, 0.00 eV for Te and −1.29 eV for S, in equilibrium with elemental Te, solid Sc₂S₃ from the Materials Project and solid Sc₂Te₃ from the Materials Project.", "In that growth, with the Fermi level at the valence-band top, the formation energies, in the order in which the donors would pin it, are −1.30 eV for interstitial Sc (3+), −0.54 eV for interstitial Sc (2+, spin 1/2), 0.46 eV for Sc on Te (5+), 1.50 eV for Sc on S (5+), 1.30 eV for Sc on Te (4+, spin 1/2), 1.44 eV for Sc on S (4+, spin 1/2), 0.94 eV for the Te vacancy (2+), 0.99 eV for the S vacancy (2+), 1.95 eV for Sc on S (3+), 2.26 eV for Te on Sc (3+), 2.64 eV for Sc on Te (3+), 2.72 eV for Sc on S (2+, spin 1/2), 5.12 eV for S on Sc (3+), 1.84 eV for Te on Sc (+), 3.70 eV for Sc on Te (2+, spin 1/2), 4.80 eV for S on Sc (2+, spin 1/2), 4.42 eV for Sc on S (+), 4.44 eV for S on Sc (+) and 5.11 eV for Sc on Te (+). Where a defect costs more at a greater charge, by these energies it never takes that charge with the Fermi level in the gap. For a lower form of S on Sc (3+) there is only a rough estimate from PBEsol, by which it would pin the Fermi level later. Interstitial Sc (3+) has 2 S at 2.54 Å and 4 Te at 2.98 Å.", "n-type limit: −0.24 eV, counted from the conduction-band bottom into the gap, and so inside the band. Only with the Fermi level there would the Sc vacancy (3−) cost nothing. By HSE06's edges that is too near the edge to tell whether n-type doping is hindered. This is with chemical potentials, counted from the elements at 0 K, of −2.79 eV for Sc, −0.54 eV for Te and −1.83 eV for S, in equilibrium with solid Sc₂S₃ from the Materials Project, solid Sc₂Te₃ from the Materials Project and solid Sc₃S₄ (structure by analogy). The limit depends on how stable solid Sc₃S₄ really is, for which only a predicted structure was used.", "In that growth, with the Fermi level at the conduction-band bottom, the formation energies, in the order in which the acceptors would pin it, are 0.73 eV for the Sc vacancy (3−), 2.15 eV for S on Sc (3−), 2.06 eV for the Sc vacancy (2−, spin 1/2), 2.07 eV for interstitial S (2−), 3.08 eV for S on Sc (2−, spin 1/2), 2.91 eV for Te on Sc (−) and 3.86 eV for S on Sc (−). Around the Sc vacancy (3−), its 4 nearest S (at first 2.57 Å away) move by up to 0.2 Å outwards, and its 2 nearest Te (at first 2.89 Å away) move about 0.05 Å inwards.", "The Te vacancy (3+), S on Sc (4+) and Te on Sc (2+) are left out, since each doesn't hold that charge here, and takes electrons from the valence band or from distant atoms. The S vacancy (2−), the S vacancy (−), the Te vacancy (2−), the Te vacancy (−), interstitial S (−), interstitial Te (2−), interstitial Te (−), S on Sc (5−), S on Sc (4−), Te on Sc (3−), Te on Sc (2−), Sc on S (−) and Sc on Te (−) are left out, since each doesn't hold that charge here, and gives electrons to the conduction band or to distant atoms. Whether a defect holds a charge was tested only in PBEsol or r²SCAN, so a state that is left out might be held with the Fermi level between r²SCAN's band edge and HSE06's. The n-type limit lies beyond r²SCAN's own band edge, so such a state could pin the Fermi level sooner. A hole or an electron in a wide orbital that is made of a band's own states is taken to move with that band's edge from r²SCAN to HSE06. The formation energies above include that change, which is 0.56 eV for Sc on S (+), 0.56 eV for Sc on Te (+), 0.28 eV for Sc on Te (2+, spin 1/2), 0.28 eV for Sc on Te (4+, spin 1/2) and 0.19 eV for the Sc vacancy (2−, spin 1/2)."]}, "run_times": {"this_property": ["Our DFT code, r²SCAN single point, 2 runs (5 atoms): 5 s (72 k-points) and 12 s (320 k-points) on 4 vCPUs (AMD EPYC).", "Our DFT code, r²SCAN single point with band energies, 3 runs (5 atoms, 72 k-points): from 7 s (bands at 12 k-points) to 46 s (bands at 109 k-points) on 4 vCPUs, summing to 61 s.", "Our DFT code, HSE06 single point with band energies (5 atoms, 144 k-points, bands at 6 k-points): 1.8 min on 16 vCPUs (Intel Xeon).", "Our DFT code, r²SCAN single point with band energies (5 atoms, 243 k-points, bands at 4 k-points): 4 s on 4 vCPUs (AMD EPYC 9R45).", "Our DFT code, r²SCAN DFPT Γ-point phonons, permittivity and Born charges with their ground state (5 atoms, 144 k-points, 576-point k-mesh for the density and further k-points of its own for the field's response): 1.9 min on 4 vCPUs (Intel Xeon Platinum 8375C).", "pydefect, finite-size charge corrections, 99 runs: 2 to 5 s each on 4 vCPUs (Intel Xeon), summing to 4.7 min.", "Its runs, timed or not, include those on the perfect crystal, and any on an element, but not those behind its hull of competing phases."]}}